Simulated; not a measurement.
{"material": "V₂Ga₅ on GaN(0001)", "family": "contacts to nitride semiconductors", "design": {"semiconductor": "GaN", "face": "(0001)", "contact": "V2Ga5"}, "name": "V₂Ga₅ on GaN(0001)", "semiconductor": "GaN", "semiconductor_face": "(0001)", "contact": "V2Ga5", "contact_structure": "relaxed from COD 9008112", "contact_space_group": "P4/mbm", "spin": "none, so any magnetic order is left out", "terminating_element": null, "segregated_element": null, "method": "Periodic cells of alternating semiconductor and contact, each with two interfaces and its own orientation of the contact, which takes the strain. The learned potential PET-MAD chose each cell's endings and arrangement. Our DFT code then relaxed all but the semiconductor's middle in r²SCAN (PAW, 480 eV). A barrier joins r²SCAN's Fermi level to the bulk's HSE06 band edges through the electrostatic potential in that middle, with spin–orbit coupling in the valence edge. It is the named face's, and the interface energy is the mean of that face's and the opposite one's. The interface energy is against the bulk semiconductor and the strained contact, whose strain energy is the learned potential's, at the chemical potentials given, which are in the middle of any range that is left free, and against the pure element for any added atoms. That with no reservoir has each cell at the potentials that favour it least, of those that the two crystals allow. A relaxation has settled once its forces are under 0.12 eV/Å and the next step promises under 0.03 eV, or once they are under 0.35 eV/Å and two steps have gained under 0.03 eV.", "check_against_measurements": {"summary": "This method failed its comparison with measurements on such contacts. Against published electron barriers of 13 contacts on GaN and AlN, it was 1.16 eV off (root mean square), though studies of n-type and p-type layers differ by more than that among themselves. Within one study, the difference between two contacts was 1.00 eV off, which is worse than the 0.42 eV of predicting none. AlGaN₂, BN, most compounds and interface energies are unchecked. That comparison came before the search was made to favour stoichiometric faces, and a rerun of most of its cases was still worse than predicting none. The calculated gaps of GaN and AlN are 3.15 and 5.61 eV, against a measured 3.43 (Liu et al., MRS Proceedings) and 6.02 (Physical Review B 82, 075208, 2010). So these values are this method's, and aren't known to be a real contact's.", "properties": {}}, "notes": ["with one cell, the barrier is that of the arrangement found, and another search could give a different one", "on this polar face the barrier is rough, as the potential's slope in the semiconductor's middle is followed in a straight line to the face", "every interface is clean and at 0 K; the search lets the outer 3 to 4 Å of each crystal mix, which for a reactive metal can take up most or all of the contact, as that may be only 11 Å thick", "the search is short and can miss the lowest arrangement, and the barriers have no image lowering or band bending", "the k-mesh is shifted to leave out the zone's centre, so states at a band's very edge aren't sampled; a negative barrier means that the Fermi level lies in the band, and its size is rough", "VASP supplied the band edges' small steps from the k-mesh to the true extrema, and the spin–orbit shift", "in choosing the cells, any more or less N than a stoichiometric face has was priced at whichever end of the semiconductor's range of chemical potentials favours it least", "the search could add or remove outer atoms, so the element that meets the contact needn't be the one that usually ends this face"], "electron_barrier_eV": 1.36, "hole_barrier_eV": 1.79, "hse06_band_gap_eV": 3.15, "interface_energy_J_per_m2": 1.38, "interface_energy_with_no_reservoir_J_per_m2": 1.43, "values_are": "means over the cells", "cells_without_a_result": 0, "barrier_standard_error_eV": 0.27, "barrier_standard_error_is": "from the 0.27 eV by which such a contact's cells usually scatter", "chemical_potentials_against_the_elements_eV": {"Ga": -0.19, "N": -1.12, "V": -0.47}, "cells": [{"contact_face": "(110)", "contact_strains_percent": [4.0, 1.3], "area_angstrom2": 70.4, "formula": "Ga132N72V23", "electron_barrier_eV": 1.36, "hole_barrier_eV": 1.79, "interface_energy_J_per_m2": 1.38, "rough_electron_barrier_at_the_opposite_face_eV": 0.17, "k_mesh": [6, 2, 1], "largest_force_eV_per_angstrom": 0.027, "relaxation_settled": true, "thickest_mixed_layer_angstrom": 0.0, "contact_atoms": 83, "contact_atoms_over_3.6_angstrom_from_the_semiconductors": 64, "structure_from_the_learned_potential": {"lattice_angstrom": [[0.0, 5.523, 0.0], [-12.754, 0.0, 0.0], [-2.387, 1.601, 42.155]], "species": ["Ga", "Ga", "Ga", "Ga", "V", "V", "V", "V", "Ga", "Ga", "Ga", "Ga", "Ga", "Ga", "Ga", "Ga", "V", "V", "N", "N", "N", "N", "N", "N", "N", "N", "Ga", "Ga", "Ga", "Ga", "Ga", "Ga", "Ga", "Ga", "N", "N", "N", "N", "N", "N", "N", "N", "Ga", "Ga", "Ga", "Ga", "Ga", "Ga", "Ga", "Ga", "N", "N", "N", "N", "N", "N", "N", "N", "Ga", "Ga", "Ga", "Ga", "Ga", "Ga", "Ga", "Ga", "N", "N", "N", "N", "N", "N", "N", "N", "Ga", "Ga", "Ga", "Ga", "Ga", "Ga", "Ga", "Ga", "N", "N", "N", "N", "N", "N", "N", "N", "Ga", "Ga", "Ga", "Ga", "Ga", "Ga", "Ga", "Ga", "N", "N", "N", "N", "N", "N", "N", "N", "Ga", "Ga", "Ga", "Ga", "Ga", "Ga", "Ga", "Ga", "N", "N", "N", "N", "N", "N", "N", "N", "Ga", "Ga", "Ga", "Ga", "Ga", "Ga", "Ga", "Ga", "N", "N", "N", "N", "N", "N", "N", "Ga", "Ga", "Ga", "Ga", "Ga", "Ga", "Ga", "Ga", "N", "N", "N", "N", "N", "N", "N", "N", "Ga", "Ga", "Ga", "Ga", "Ga", "Ga", "Ga", "Ga", "N", "V", "Ga", "Ga", "Ga", "Ga", "Ga", "Ga", "Ga", "Ga", "Ga", "Ga", "Ga", "Ga", "V", "V", "V", "V", "Ga", "Ga", "Ga", "Ga", "Ga", "Ga", "Ga", "Ga", "V", "V", "V", "V", "Ga", "Ga", "Ga", "Ga", "Ga", "Ga", "Ga", "Ga", "Ga", "Ga", "V", "V", "Ga", "Ga", "V", "V", "Ga", "Ga", "Ga", "Ga", "Ga", "Ga", "Ga", "Ga", "V", "V", "V", "V", "Ga", "Ga", "Ga", "Ga", "Ga", "Ga", "Ga", "Ga"], "cartesian_positions_angstrom": [[-2.306, 0.009, -14.634], [-2.464, 2.768, -14.632], [-8.887, 2.737, -14.687], [-8.643, 5.497, -14.686], [-4.667, 4.254, -14.579], [-0.106, 1.496, -14.579], [-4.671, 1.289, -14.57], [-0.103, 4.051, -14.569], [-6.672, 2.755, -13.488], [-10.857, -0.003, -13.482], [-11.041, 2.716, -12.873], [-6.484, 5.479, -12.874], [-3.754, 0.054, -12.535], [-1.016, 2.82, -12.535], [-4.331, 2.813, -12.54], [-0.446, 0.054, -12.54], [-8.792, 4.098, -12.487], [-8.735, 1.338, -12.487], [-8.09, 2.765, -10.845], [-9.436, 0.004, -10.844], [-6.33, -0.003, -10.75], [-11.196, 2.761, -10.75], [-3.206, 0.005, -10.682], [-1.566, 2.766, -10.683], [-4.734, 2.776, -10.653], [-0.039, 0.016, -10.654], [-6.402, 1.856, -10.154], [-11.125, 4.619, -10.154], [-3.156, 1.832, -10.01], [-1.617, 4.594, -10.01], [-7.899, 4.629, -10.014], [-9.627, 1.867, -10.016], [-4.796, 4.608, -9.992], [-12.73, 1.847, -9.993], [-6.387, 1.848, -8.176], [-11.144, 4.61, -8.176], [-7.96, 4.593, -8.105], [-9.57, 1.832, -8.106], [-3.177, 1.838, -8.086], [-1.599, 4.6, -8.086], [-4.782, 4.608, -8.074], [-12.749, 1.846, -8.074], [-12.737, 5.516, -7.462], [-4.794, 2.754, -7.462], [-9.57, 5.512, -7.464], [-7.961, 2.75, -7.464], [-6.374, 0.021, -7.453], [-11.156, 2.783, -7.453], [-1.592, 2.762, -7.422], [-3.185, 5.523, -7.423], [-9.564, -0.002, -5.526], [-11.154, 2.768, -5.518], [-6.38, 0.007, -5.518], [-7.969, 2.759, -5.526], [-3.187, 0.0, -5.495], [-4.788, 2.758, -5.52], [0.009, -0.003, -5.52], [-1.593, 2.762, -5.495], [-11.155, 4.604, -4.858], [0.007, 1.84, -4.863], [-7.97, 4.601, -4.866], [-9.562, 1.84, -4.866], [-4.786, 4.6, -4.863], [-6.378, 1.843, -4.858], [-1.587, 4.605, -4.857], [-3.192, 1.844, -4.857], [-11.16, 4.602, -2.917], [0.0, 1.841, -2.917], [-7.971, 4.602, -2.917], [-9.565, 1.841, -2.917], [-4.783, 4.602, -2.917], [-6.377, 1.841, -2.917], [-1.594, 4.602, -2.917], [-3.188, 1.841, -2.917], [-9.565, 0.0, -2.277], [-11.16, 2.761, -2.277], [-6.377, 0.0, -2.277], [-7.971, 2.761, -2.277], [-3.188, 0.0, -2.277], [-4.783, 2.761, -2.277], [0.0, 0.0, -2.277], [-1.594, 2.761, -2.277], [-9.565, 0.0, -0.32], [-11.16, 2.761, -0.32], [-6.377, 0.0, -0.32], [-7.971, 2.761, -0.32], [-3.188, 0.0, -0.32], [-4.783, 2.761, -0.32], [0.0, 0.0, -0.32], [-1.594, 2.761, -0.32], [-11.16, 4.602, 0.32], [0.0, 1.841, 0.32], [-7.971, 4.602, 0.32], [-9.565, 1.841, 0.32], [-4.783, 4.602, 0.32], [-6.377, 1.841, 0.32], [-1.594, 4.602, 0.32], [-3.188, 1.841, 0.32], [-11.16, 4.602, 2.277], [0.0, 1.841, 2.277], [-7.971, 4.602, 2.277], [-9.565, 1.841, 2.277], [-4.783, 4.602, 2.277], [-6.377, 1.841, 2.277], [-1.594, 4.602, 2.277], [-3.188, 1.841, 2.277], [-9.565, 0.0, 2.917], [-11.16, 2.761, 2.917], [-6.377, 0.0, 2.917], [-7.971, 2.761, 2.917], [-3.188, 0.0, 2.917], [-4.783, 2.761, 2.917], [0.0, 0.0, 2.917], [-1.594, 2.761, 2.917], [-9.58, 0.002, 4.886], [-11.16, 2.766, 4.885], [-6.388, -0.0, 4.865], [-7.989, 2.759, 4.876], [-3.18, -0.0, 4.866], [-4.785, 2.757, 4.862], [0.012, 0.001, 4.886], [-1.58, 2.758, 4.876], [-11.16, 4.595, 5.543], [0.012, 1.839, 5.529], [-7.985, 4.602, 5.502], [-9.578, 1.839, 5.531], [-4.784, 4.605, 5.468], [-6.387, 1.844, 5.484], [-1.583, 4.601, 5.501], [-3.182, 1.844, 5.483], [-4.784, 4.604, 7.407], [-6.392, 1.847, 7.432], [-3.175, 1.847, 7.43], [-1.579, 4.601, 7.456], [-7.992, 4.6, 7.458], [-9.591, 1.838, 7.515], [0.016, 1.835, 7.51], [-11.165, 2.754, 8.194], [-4.784, 2.767, 8.027], [-6.378, -0.004, 8.031], [-3.192, -0.003, 8.031], [-1.589, 2.764, 8.092], [-7.981, 2.763, 8.09], [-0.006, -0.005, 8.147], [-9.566, -0.004, 8.143], [-11.162, 4.585, 7.533], [-4.789, 2.77, 9.964], [-6.374, -0.008, 9.961], [-3.206, -0.008, 9.963], [-7.974, 2.754, 10.037], [-1.602, 2.756, 10.041], [-0.02, -0.008, 10.124], [-9.552, -0.007, 10.116], [-11.163, 4.662, 10.814], [-3.224, 1.828, 10.608], [-6.352, 1.827, 10.609], [-4.789, 4.587, 10.654], [-7.927, 4.578, 10.733], [-1.652, 4.581, 10.73], [-0.087, 1.813, 10.807], [-9.484, 1.811, 10.811], [-11.162, 2.739, 10.284], [-11.158, 2.93, 12.805], [-3.217, 4.362, 12.962], [-6.347, 4.361, 12.963], [-3.145, 1.632, 13.052], [-6.412, 1.63, 13.054], [-0.666, 4.325, 13.46], [-8.892, 4.33, 13.463], [-0.582, 1.613, 13.523], [-8.977, 1.615, 13.522], [-11.16, 4.37, 14.906], [-4.781, 1.62, 15.066], [-4.781, 4.393, 15.095], [-11.159, 1.587, 14.964], [-2.464, 0.241, 15.166], [-7.097, 0.242, 15.168], [-2.52, 3.008, 15.233], [-7.044, 3.005, 15.234], [-8.944, 1.628, 16.45], [-8.951, 4.367, 16.427], [-0.62, 1.626, 16.452], [-0.611, 4.365, 16.43], [-6.218, 1.604, 17.317], [-6.236, 4.379, 17.331], [-3.343, 1.608, 17.315], [-3.325, 4.383, 17.332], [-11.157, 0.205, 17.203], [-11.158, 2.989, 17.304], [-4.778, 0.232, 19.108], [-4.778, 2.989, 19.119], [-9.698, 1.597, 19.066], [-9.696, 4.365, 19.067], [-12.608, 1.605, 19.068], [-12.611, 4.373, 19.069], [-2.519, 1.607, 19.901], [-2.515, 4.367, 19.904], [-7.04, 1.608, 19.904], [-7.039, 4.368, 19.902], [-11.15, 1.607, 21.28], [-11.159, 4.367, 21.28], [-0.672, 0.23, 21.283], [-0.676, 2.983, 21.296], [-4.781, 1.61, 21.336], [-4.774, 4.372, 21.334], [-8.882, 0.222, 21.286], [-8.88, 2.99, 21.298], [-2.508, 1.61, 22.739], [-2.505, 4.372, 22.75], [-7.05, 1.606, 22.754], [-7.046, 4.368, 22.742], [-12.614, 1.596, 23.493], [-12.63, 4.359, 23.496], [-9.678, 1.6, 23.497], [-9.694, 4.363, 23.493], [-4.775, 0.226, 23.558], [-4.778, 2.988, 23.56], [-11.155, 0.211, 25.257], [-11.152, 2.973, 25.257], [-3.26, 1.606, 25.335], [-3.336, 4.369, 25.346], [-6.209, 1.613, 25.348], [-6.284, 4.373, 25.338], [-8.852, 1.601, 26.051], [-8.851, 4.362, 26.047], [-0.695, 1.607, 26.052], [-0.694, 4.368, 26.052]]}, "structure_relaxed_in_r2scan": {"lattice_angstrom": [[0.0, 5.523, 0.0], [-12.754, 0.0, 0.0], [-2.383, 1.607, 42.114]], "species": ["Ga", "Ga", "Ga", "Ga", "V", "V", "V", "V", "Ga", "Ga", "Ga", "Ga", "Ga", "Ga", "Ga", "Ga", "V", "V", "N", "N", "N", "N", "N", "N", "N", "N", "Ga", "Ga", "Ga", "Ga", "Ga", "Ga", "Ga", "Ga", "N", "N", "N", "N", "N", "N", "N", "N", "Ga", "Ga", "Ga", "Ga", "Ga", "Ga", "Ga", "Ga", "N", "N", "N", "N", "N", "N", "N", "N", "Ga", "Ga", "Ga", "Ga", "Ga", "Ga", "Ga", "Ga", "N", "N", "N", "N", "N", "N", "N", "N", "Ga", "Ga", "Ga", "Ga", "Ga", "Ga", "Ga", "Ga", "N", "N", "N", "N", "N", "N", "N", "N", "Ga", "Ga", "Ga", "Ga", "Ga", "Ga", "Ga", "Ga", "N", "N", "N", "N", "N", "N", "N", "N", "Ga", "Ga", "Ga", "Ga", "Ga", "Ga", "Ga", "Ga", "N", "N", "N", "N", "N", "N", "N", "N", "Ga", "Ga", "Ga", "Ga", "Ga", "Ga", "Ga", "Ga", "N", "N", "N", "N", "N", "N", "N", "Ga", "Ga", "Ga", "Ga", "Ga", "Ga", "Ga", "Ga", "N", "N", "N", "N", "N", "N", "N", "N", "Ga", "Ga", "Ga", "Ga", "Ga", "Ga", "Ga", "Ga", "N", "V", "Ga", "Ga", "Ga", "Ga", "Ga", "Ga", "Ga", "Ga", "Ga", "Ga", "Ga", "Ga", "V", "V", "V", "V", "Ga", "Ga", "Ga", "Ga", "Ga", "Ga", "Ga", "Ga", "V", "V", "V", "V", "Ga", "Ga", "Ga", "Ga", "Ga", "Ga", "Ga", "Ga", "Ga", "Ga", "V", "V", "Ga", "Ga", "V", "V", "Ga", "Ga", "Ga", "Ga", "Ga", "Ga", "Ga", "Ga", "V", "V", "V", "V", "Ga", "Ga", "Ga", "Ga", "Ga", "Ga", "Ga", "Ga"], "cartesian_positions_angstrom": [[-2.325, 0.028, -14.696], [-2.456, 2.791, -14.696], [-8.917, 2.778, -14.725], [-8.618, 5.539, -14.725], [-4.666, 4.243, -14.568], [-0.116, 1.48, -14.568], [-4.663, 1.335, -14.568], [-0.116, 4.096, -14.568], [-6.703, 2.783, -13.556], [-10.832, 0.024, -13.555], [-11.054, 2.732, -12.912], [-6.48, 5.493, -12.912], [-3.763, 0.047, -12.564], [-1.018, 2.808, -12.564], [-4.384, 2.807, -12.53], [-0.398, 0.046, -12.53], [-8.806, 4.176, -12.487], [-8.729, 1.415, -12.488], [-8.091, 2.755, -10.817], [-9.445, -0.006, -10.817], [-6.339, -0.005, -10.73], [-11.197, 2.757, -10.73], [-3.206, 0.007, -10.693], [-1.576, 2.768, -10.693], [-4.755, 2.777, -10.632], [-0.027, 0.016, -10.632], [-6.412, 1.847, -10.158], [-11.124, 4.609, -10.158], [-3.165, 1.833, -10.028], [-1.617, 4.595, -10.028], [-7.9, 4.612, -10.021], [-9.636, 1.851, -10.021], [-4.798, 4.616, -10.007], [-12.738, 1.855, -10.006], [-6.39, 1.846, -8.16], [-11.145, 4.607, -8.159], [-7.961, 4.59, -8.095], [-9.575, 1.829, -8.095], [-3.179, 1.84, -8.088], [-1.603, 4.601, -8.088], [-4.781, 4.608, -8.071], [-12.755, 1.847, -8.07], [-12.74, 5.516, -7.474], [-4.796, 2.754, -7.474], [-9.57, 5.508, -7.466], [-7.966, 2.746, -7.466], [-6.375, 0.016, -7.461], [-11.161, 2.778, -7.461], [-1.596, 2.763, -7.436], [-3.186, 5.524, -7.436], [-9.565, -0.004, -5.518], [-11.157, 2.766, -5.513], [-6.379, 0.004, -5.513], [-7.971, 2.758, -5.518], [-3.187, -0.0, -5.497], [-4.788, 2.756, -5.52], [0.006, -0.005, -5.52], [-1.595, 2.761, -5.497], [-11.158, 4.603, -4.863], [0.003, 1.838, -4.868], [-7.971, 4.601, -4.868], [-9.565, 1.839, -4.868], [-4.786, 4.599, -4.868], [-6.378, 1.842, -4.863], [-1.589, 4.604, -4.862], [-3.193, 1.843, -4.862], [-11.16, 4.602, -2.917], [0.0, 1.841, -2.917], [-7.971, 4.602, -2.917], [-9.565, 1.841, -2.917], [-4.783, 4.602, -2.917], [-6.377, 1.841, -2.917], [-1.594, 4.602, -2.917], [-3.188, 1.841, -2.917], [-9.565, 0.0, -2.277], [-11.16, 2.761, -2.277], [-6.377, 0.0, -2.277], [-7.971, 2.761, -2.277], [-3.188, 0.0, -2.277], [-4.783, 2.761, -2.277], [0.0, 0.0, -2.277], [-1.594, 2.761, -2.277], [-9.565, 0.0, -0.32], [-11.16, 2.761, -0.32], [-6.377, 0.0, -0.32], [-7.971, 2.761, -0.32], [-3.188, 0.0, -0.32], [-4.783, 2.761, -0.32], [0.0, 0.0, -0.32], [-1.594, 2.761, -0.32], [-11.16, 4.602, 0.32], [0.0, 1.841, 0.32], [-7.971, 4.602, 0.32], [-9.565, 1.841, 0.32], [-4.783, 4.602, 0.32], [-6.377, 1.841, 0.32], [-1.594, 4.602, 0.32], [-3.188, 1.841, 0.32], [-11.16, 4.602, 2.277], [0.0, 1.841, 2.277], [-7.971, 4.602, 2.277], [-9.565, 1.841, 2.277], [-4.783, 4.602, 2.277], [-6.377, 1.841, 2.277], [-1.594, 4.602, 2.277], [-3.188, 1.841, 2.277], [-9.565, 0.0, 2.917], [-11.16, 2.761, 2.917], [-6.377, 0.0, 2.917], [-7.971, 2.761, 2.917], [-3.188, 0.0, 2.917], [-4.783, 2.761, 2.917], [0.0, 0.0, 2.917], [-1.594, 2.761, 2.917], [-9.58, 0.001, 4.876], [-11.159, 2.765, 4.875], [-6.386, -0.007, 4.853], [-7.987, 2.755, 4.864], [-3.179, -0.007, 4.853], [-4.782, 2.751, 4.849], [0.014, 0.001, 4.876], [-1.578, 2.755, 4.864], [-11.16, 4.594, 5.549], [0.015, 1.838, 5.534], [-7.985, 4.599, 5.504], [-9.58, 1.838, 5.534], [-4.782, 4.597, 5.473], [-6.385, 1.838, 5.486], [-1.58, 4.599, 5.504], [-3.18, 1.838, 5.487], [-4.783, 4.595, 7.397], [-6.388, 1.837, 7.42], [-3.177, 1.837, 7.42], [-1.575, 4.597, 7.446], [-7.991, 4.597, 7.445], [-9.59, 1.834, 7.499], [0.026, 1.834, 7.499], [-11.159, 2.754, 8.202], [-4.782, 2.757, 8.037], [-6.375, -0.014, 8.044], [-3.191, -0.014, 8.045], [-1.589, 2.755, 8.09], [-7.976, 2.755, 8.09], [-0.005, -0.008, 8.154], [-9.56, -0.008, 8.154], [-11.16, 4.582, 7.525], [-4.782, 2.75, 9.962], [-6.367, -0.028, 9.962], [-3.201, -0.028, 9.962], [-7.97, 2.739, 10.022], [-1.594, 2.74, 10.022], [-0.02, -0.017, 10.111], [-9.546, -0.018, 10.111], [-11.16, 4.664, 10.864], [-3.216, 1.809, 10.626], [-6.349, 1.809, 10.626], [-4.784, 4.566, 10.675], [-7.922, 4.558, 10.747], [-1.644, 4.558, 10.745], [-0.087, 1.803, 10.812], [-9.476, 1.802, 10.811], [-11.159, 2.723, 10.276], [-11.151, 2.918, 12.724], [-3.147, 4.413, 12.924], [-6.389, 4.411, 12.923], [-3.098, 1.681, 13.031], [-6.452, 1.678, 13.031], [-0.62, 4.366, 13.366], [-8.919, 4.365, 13.363], [-0.556, 1.647, 13.524], [-8.993, 1.648, 13.526], [-11.151, 4.361, 14.869], [-4.773, 1.654, 15.026], [-4.77, 4.428, 15.031], [-11.15, 1.61, 14.935], [-2.457, 0.267, 15.123], [-7.088, 0.264, 15.123], [-2.489, 3.03, 15.151], [-7.056, 3.03, 15.151], [-8.944, 1.65, 16.421], [-8.943, 4.393, 16.395], [-0.6, 1.652, 16.418], [-0.606, 4.394, 16.402], [-6.229, 1.637, 17.269], [-6.239, 4.408, 17.28], [-3.322, 1.636, 17.266], [-3.296, 4.409, 17.286], [-11.15, 0.242, 17.155], [-11.149, 3.03, 17.223], [-4.774, 0.265, 19.044], [-4.774, 3.011, 19.045], [-9.692, 1.627, 19.004], [-9.683, 4.397, 18.995], [-12.6, 1.626, 19.005], [-12.625, 4.396, 18.994], [-2.528, 1.636, 19.844], [-2.516, 4.397, 19.837], [-7.025, 1.636, 19.846], [-7.021, 4.397, 19.834], [-11.14, 1.632, 21.221], [-11.159, 4.392, 21.212], [-0.682, 0.263, 21.176], [-0.683, 3.0, 21.179], [-4.782, 1.638, 21.298], [-4.764, 4.392, 21.291], [-8.863, 0.239, 21.173], [-8.862, 3.025, 21.179], [-2.483, 1.632, 22.704], [-2.471, 4.393, 22.724], [-7.076, 1.633, 22.727], [-7.063, 4.394, 22.7], [-12.63, 1.629, 23.415], [-12.663, 4.392, 23.424], [-9.637, 1.63, 23.425], [-9.67, 4.392, 23.415], [-4.773, 0.248, 23.512], [-4.773, 3.015, 23.514], [-11.147, 0.248, 25.176], [-11.154, 3.008, 25.175], [-3.206, 1.631, 25.233], [-3.288, 4.395, 25.253], [-6.259, 1.632, 25.252], [-6.342, 4.393, 25.233], [-8.819, 1.632, 25.911], [-8.865, 4.392, 25.93], [-0.682, 1.632, 25.93], [-0.728, 4.392, 25.909]]}}], "notes_on_the_results": {"notes": ["the search could add or remove atoms at the chemical potentials given, as if from a reservoir, and the interface energy includes what that gained; had the two crystals been their only source, with pure elements left over, the same cells would give 1.43 J/m², or less if those elements reacted in turn"]}, "run_times": ["structure search with the learned potential PET-MAD (227 atoms): 894 s on 16 vCPUs (AMD EPYC).", "r²SCAN relaxation in our DFT code (227 atoms): 859 s on 16 vCPUs (Intel Xeon).", "r²SCAN single point in our DFT code (227 atoms): 1,046 s on 60 vCPUs (AMD EPYC)."]}